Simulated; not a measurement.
{"formula": "Pd2AuBi2", "space_group": "P4/mbm", "property": "plasma frequency and Fermi velocity", "method": {"name": "r²SCAN", "program": "The DFT code and BoltzTraP2 26.3.1", "known_error": "In our tests on 28 metals, its plasma frequencies missed the measured ones by 13% in the median and were mostly too high, most of all in the magnets Fe and FeSn, at 1.7 and 2.6 times the measured."}, "notes": ["BoltzTraP2 interpolated the bands from 1650 irreducible k-points. The sums over the Fermi surface are at 300 K, without spin–orbit coupling. The plasma frequency is Drude's, unscreened. All electrons are taken to have one mean free path λ, which isn't calculated. Correlations that make electrons heavier are left out."], "structure": {"cell": {"a": 7.376, "c": 3.866}, "sites": [["Pd", "4g", 0.1373, 0.6373, 0], ["Au", "2a", 0, 0, 0], ["Bi", "4h", 0.3357, 0.8357, 0.5]], "relaxed_in": "r²SCAN", "starting_structure": "a calculated one from the Alexandria database"}, "values": {"plasma_frequency_eV": 4.49, "rms_fermi_velocity_1e5_m_per_s": 7.2, "resistivity_times_mean_free_path_1e-16_ohm_m2": 18.2, "lowest_plasma_frequency_eV": 4.12, "highest_plasma_frequency_eV": 5.15, "resistivity_times_mean_free_path_along_best_axis_1e-16_ohm_m2": 14.6, "resistivity_times_mean_free_path_along_worst_axis_1e-16_ohm_m2": 20.7}, "ground_state": {"method": "r²SCAN", "program": "dft", "energy_above_hull_meV_per_atom": 92, "magnetic_order": "none"}, "notes_on_the_results": {"notes": ["The plasma frequency is 4.12 eV in the ab plane and 5.15 along c, with a root mean square of 4.49. On their own k-mesh, these sums have 0.31 states per eV and atom at the Fermi level.", "The resistivity times λ is 20.7 × 10⁻¹⁶ Ω m² in the ab plane and 14.6 along c, with a harmonic mean of 18.2.", "The remaining notes are on the crystal's structure and ground state.", "Spin–orbit coupling takes the ground state's density of states at the Fermi level from 0.33 to 0.43 per eV per atom."]}, "run_times": {"this_property": ["r²SCAN single point with band energies (10 atoms, 216 k-points, bands at 48 k-points): 18 s on 4 vCPUs (Intel Xeon).", "r²SCAN single point with band energies, 9 runs (10 atoms, 216 k-points): from 11 s (bands at 110 k-points) to 45 s (bands at 320 k-points) on 16 vCPUs, summing to 4.1 min.", "BoltzTraP2, band interpolation and Boltzmann transport, 5 runs (10 atoms): from 5 s (5 bands, 48 irreducible k-points) to 20 s (6 bands, 1,650 irreducible k-points) on 4 vCPUs (AMD EPYC), summing to 46 s.", "Together these used 69 vCPU-minutes."]}}